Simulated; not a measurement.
{"formula": "MnCu5Al6", "space_group": "Immm", "property": "magnetic moments under pressure", "method": {"name": "r²SCAN, from cells of slightly less and more volume with the shape and atoms relaxed, at 0 K", "program": "dft", "known_error": "In our tests of r²SCAN on three strongly magnetic metals, the net moment's fall with pressure was within 12% of the measured one in two of them, but three times too small in YFe₂, and in 29 crystals whose d ln m/d ln V was 1 or more, another meta-GGA found no magnetic order in half, and typically differed by a factor of two in the rest."}, "notes": ["The remaining notes are on the crystal's structure and ground state.", "r²SCAN can give a metal moments that are too large, or that the real one lacks, and can choose the wrong order."], "structure": {"cell": {"a": 4.102, "b": 6.064, "c": 12.473}, "sites": [["Mn", "2a", 0, 0, 0], ["Cu", "2d", 0.5, 0, 0.5], ["Cu", "4i", 0, 0, 0.3301], ["Cu", "4j", 0.5, 0, 0.1662], ["Al", "4h", 0, 0.2461, 0.5], ["Al", "8l", 0, 0.2503, 0.1656]], "relaxed_in": "r²SCAN", "starting_structure": "a calculated one from the Alexandria database"}, "values": {"log_moment_slope_with_log_volume": 1.98, "hydrostatic_bulk_modulus_GPa": 129}, "ground_state": {"method": "r²SCAN", "program": "dft", "energy_above_hull_meV_per_atom": 33, "magnetic_order": "ferromagnetic"}, "notes_on_the_results": {"notes": ["With 2% less and more volume (steps of 0.02 in ln V), and the shape and atoms relaxed, in the same magnetic order, the pressure changes by +2.70 and −2.46 GPa, which is a bulk modulus of 129 GPa. Each 1% of volume changes a by 0.28%, b by 0.42% and c by 0.30%.", "The integral of the spin density's size, which is 0.28 μB per atom, changes by −3.99% when squeezed and by +3.92% when stretched, so d ln m/d ln V is 1.98. The net moment changes by −0.060 and +0.057 μB per formula unit."]}, "run_times": {"this_property": ["r²SCAN relaxation in a fixed cell, 6 runs (12 atoms, 560 k-points, spin-polarised): from 13 s (1 step) to 37 s (3 steps) on 16 vCPUs (Intel Xeon), summing to 3.0 min."]}}